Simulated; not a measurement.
{"formula": "Pd5Zn2Si", "space_group": "Pbam", "property": "band gap", "method": {"name": "HSE06, without phonons or spin–orbit coupling", "program": "dft", "known_error": "In our tests HSE06 closed several narrow gaps, of up to 0.3 eV, and an optical one of 0.75 eV. A zero can also be false where the real crystal has a lower symmetry."}, "values": {"band_gap_eV": 0.0}, "structure": {"cell": {"a": 5.423, "b": 10.316, "c": 4.028}, "sites": [["Pd", "2a", 0, 0, 0], ["Pd", "4g", 0.1002, 0.2729, 0], ["Pd", "4h", 0.177, 0.6008, 0.5], ["Zn", "4h", 0.1458, 0.855, 0.5], ["Si", "2c", 0, 0.5, 0]], "relaxed_in": "r²SCAN", "starting_structure": "a calculated one from the Alexandria database"}, "ground_state": {"method": "r²SCAN", "program": "dft", "energy_above_hull_meV_per_atom": 0, "band_gap_eV": 0.0, "magnetic_order": "none"}, "run_times": {"this_property": ["HSE06 single point with band energies (16 atoms, 64 k-points, bands at 6 k-points): 62 s on 16 vCPUs (Intel Xeon)."]}}